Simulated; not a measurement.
{"material": "amorphous Zn₂₉Sn₂₈Zr₂₂Al₂₁ oxide", "nominal_atomic_percent": {"Al": 8.06, "O": 61.61, "Sn": 10.75, "Zn": 11.13, "Zr": 8.45}, "how_its_cells_were_made": "The learned potential PET-MAD-S 1.6 cooled 6 melts of about 99 atoms (starting temperature 3500 to 4100 K) at 78 to 91 K/ps, with its pressure corrected to DFT's, to 45% of their starting temperature, and then to 300 K in a few ps. VASP, in r²SCAN+rVV10 without spin, then relaxed each glass's atoms and volume at 0 K. Springs kept the hot anions from pairing. So fast a quench leaves more disorder than a real glass has, and the composition may really crystallise or unmix.", "cell": "Number 3 of 6. One cell's values scatter about the glass's.", "atoms_in_the_cell": {"Al": 8, "O": 61, "Sn": 11, "Zn": 11, "Zr": 8}, "structure": {"method": "A learned potential's quench, last relaxed in r²SCAN+rVV10 by our DFT code.", "cubic_cell_side_angstrom": 10.822, "positions_angstrom": {"Al": [[6.08, 6.47, 0.97], [3.13, 0.73, 2.98], [0.04, 0.52, 3.73], [6.47, 9.06, 1.56], [3.63, 7.2, 2.34], [7.59, 2.99, 3.95], [6.37, 8.29, 4.9], [9.13, 6.82, 5.86]], "O": [[8.97, 3.74, 3.15], [10.27, 4.14, 5.88], [5.36, 9.2, 5.95], [1.68, 5.05, 4.74], [6.55, 9.33, 8.36], [10.32, 0.99, 2.11], [5.53, 6.69, 4.94], [4.51, 2.9, 0.72], [8.39, 9.27, 1.36], [6.69, 8.07, 0.01], [6.57, 1.22, 9.71], [3.84, 10.46, 9.56], [2.49, 7.66, 1.1], [7.97, 2.41, 5.51], [6.35, 4.22, 4.19], [3.3, 4.54, 8.47], [8.1, 8.04, 5.22], [3.84, 5.44, 2.86], [4.3, 8.21, 8.69], [10.28, 6.94, 7.21], [10.41, 7.73, 1.46], [3.3, 2.18, 9.11], [0.19, 5.01, 1.9], [6.0, 3.45, 7.39], [0.47, 4.62, 8.33], [0.8, 2.23, 10.66], [8.78, 3.38, 8.39], [9.04, 3.57, 0.4], [5.37, 6.18, 7.6], [0.67, 9.76, 10.37], [1.77, 0.35, 4.07], [3.64, 2.43, 3.32], [0.69, 2.88, 3.39], [10.25, 6.43, 10.04], [10.14, 9.72, 3.72], [0.42, 9.96, 7.54], [4.38, 10.58, 3.66], [2.91, 10.0, 6.57], [7.88, 6.64, 1.69], [8.42, 0.74, 7.49], [4.99, 6.16, 10.34], [4.17, 4.38, 5.76], [5.24, 7.71, 1.93], [7.81, 6.3, 9.44], [3.05, 0.37, 1.25], [9.09, 8.84, 9.34], [10.53, 1.09, 5.39], [6.21, 4.77, 1.43], [9.86, 6.52, 4.28], [0.56, 1.8, 7.92], [6.59, 2.1, 2.83], [2.53, 2.26, 6.24], [6.9, 9.15, 3.36], [2.51, 6.71, 6.58], [3.07, 7.77, 3.92], [5.8, 10.61, 1.15], [9.24, 0.69, 10.24], [1.76, 7.28, 9.32], [8.09, 5.66, 6.69], [5.02, 1.03, 7.09], [2.1, 4.78, 10.81]], "Sn": [[8.79, 7.58, 0.13], [3.49, 6.06, 4.88], [0.99, 6.4, 0.58], [1.68, 3.39, 9.3], [7.91, 10.55, 9.11], [6.14, 7.39, 9.0], [4.6, 9.97, 7.69], [5.05, 3.65, 2.6], [4.09, 2.87, 7.34], [3.37, 6.52, 8.35], [10.66, 4.69, 3.91]], "Zn": [[4.1, 4.48, 10.57], [2.32, 3.15, 4.51], [0.27, 0.65, 9.47], [6.06, 0.31, 3.11], [10.02, 10.33, 0.89], [3.65, 9.34, 4.89], [6.8, 1.66, 6.94], [2.53, 9.57, 0.18], [8.15, 4.71, 1.65], [0.98, 5.42, 6.61], [8.08, 2.44, 10.04]], "Zr": [[9.04, 8.29, 3.21], [0.21, 8.42, 8.66], [4.65, 0.99, 10.78], [9.31, 5.29, 8.43], [6.22, 5.02, 6.1], [9.63, 2.36, 6.75], [10.64, 2.89, 1.45], [1.45, 0.52, 6.37]]}}, "density": {"method": "The volume that VASP's r²SCAN+rVV10 gave after the learned potential's quench.", "known_error": "It was 4% from the measured density (root mean square) in 45 oxide glasses and dense films.", "g_per_cm3": 5.17}, "thermal_conductivity": {"method": "Calculated by the harmonic theory of Allen and Feldman, in r²SCAN+rVV10 without spin, by our plane-wave PAW DFT code. That relaxed the cell's atoms again at its volume, to 0.003 eV/Å, and found its force constants by perturbation theory, at 500 eV and Γ. They were interpolated to 4×4×4 wavevectors, with the long-ranged forces of the Born charges. A mode's diffusivity sums its couplings to the others by the heat flux, and we gave that sum's delta function a Gaussian's standard deviation of 1.2 meV, which is four spacings of the lower half of the modes. The modes have Bose–Einstein statistics, and the structure is frozen at every temperature. Anharmonicity, the long free paths of sound waves, any electrons' heat and a film's interfaces are left out.", "known_error": "It usually reads low, and it failed its check on films. For about 55 bulk oxide glasses at room temperature, it gave a median 0.8 of the measured value, and 0.65 to 1.1 for eight in ten. About a quarter of those were measured as diffusivities, which we multiplied by our own heat capacities. For 19 oxide and nitride films the median was 0.8 too, but that range was 0.5 to 1.6, and it predicted the changes between one laboratory's films no better than assuming none. In–Zn and In–Ga–Zn oxides read 0.45 to 0.75, and no oxide of Hf or Zr could be checked. Other temperatures are nearly unchecked, and the cold values can be much lower still, as Si₃N₄'s was at 100 K.", "at_300_k_w_per_m_k": 0.837, "along_x_y_and_z_at_300_k_w_per_m_k": [0.847, 0.86, 0.806], "by_temperature_w_per_m_k": {"100 K": 0.43, "150 K": 0.588, "200 K": 0.7, "250 K": 0.78, "300 K": 0.837, "400 K": 0.909, "500 K": 0.949, "600 K": 0.973}}, "dielectric_response": {"method": "Perturbation theory in r²SCAN+rVV10 by our DFT code, on a shifted 2×2×2 mesh, with the ions' part from the harmonic modes at Γ. One soft mode can dominate that part in a cell.", "known_error": "These weren't themselves checked against measurements. In 356 oxide cells both constants were a median 2% above those of a method in VASP, whose static constant erred by about 25% against measured oxides. That one was 1.6 to 1.8 times too high for five of nine films with much La or Zr, and only 0.4 to 0.6 of the four highest measured constants, those of Nb₂O₅, SrTa₂O₆, LaLuO₃ and a bismuth borate.", "electronic_dielectric_constant": 3.76, "static_dielectric_constant": 14.1, "mean_born_charges_e": {"Al": 2.86, "O": -2.13, "Sn": 4.04, "Zn": 2.12, "Zr": 4.91}}, "run_times": ["r²SCAN+rVV10 relaxation, perturbation theory with a field and Allen–Feldman sums in our DFT code (99 atoms): 556 s on 16 vCPUs (AMD EPYC)."]}